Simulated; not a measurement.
{"material": "amorphous Si₆₉Mg₃₁ oxide", "nominal_atomic_percent": {"Mg": 11.52, "O": 62.83, "Si": 25.65}, "how_its_cells_were_made": "The learned potential PET-MAD-S 1.6 cooled 6 melts of about 101 atoms (starting temperature 3600 to 4200 K) at 79 to 93 K/ps, with its pressure corrected to DFT's, to 45% of their starting temperature, and then to 300 K in a few ps. VASP, in r²SCAN+rVV10 without spin, then relaxed each glass's atoms and volume at 0 K. Springs kept the hot anions from pairing. So fast a quench leaves more disorder than a real glass has, and the composition may really crystallise or unmix.", "cell": "Number 4 of 6. One cell's values scatter about the glass's.", "atoms_in_the_cell": {"Mg": 12, "O": 64, "Si": 26}, "structure": {"method": "A learned potential's quench, last relaxed in r²SCAN+rVV10 by our DFT code.", "cubic_cell_side_angstrom": 11.299, "positions_angstrom": {"Mg": [[5.5, 1.21, 4.35], [2.24, 7.71, 10.73], [1.62, 7.86, 7.96], [10.01, 5.39, 4.22], [8.49, 8.03, 2.94], [6.89, 5.27, 0.38], [9.11, 7.81, 10.29], [0.6, 3.76, 2.96], [5.2, 7.49, 2.17], [10.18, 9.47, 1.2], [1.69, 8.38, 2.14], [4.07, 8.31, 6.84]], "O": [[1.62, 9.35, 0.48], [11.27, 8.56, 7.06], [6.57, 8.42, 3.19], [3.62, 8.58, 2.65], [1.66, 6.65, 1.0], [1.73, 1.93, 5.65], [10.5, 6.27, 11.1], [10.98, 5.28, 2.29], [8.34, 6.12, 3.53], [5.51, 1.87, 8.61], [7.51, 9.25, 10.08], [2.32, 9.02, 6.39], [10.59, 9.29, 10.56], [10.51, 1.91, 6.82], [7.18, 3.68, 3.42], [8.44, 8.32, 0.91], [5.63, 1.22, 11.12], [1.31, 2.23, 8.16], [1.81, 9.17, 9.33], [3.33, 1.0, 9.83], [5.38, 8.29, 5.59], [3.24, 6.85, 7.79], [11.28, 4.38, 9.21], [8.47, 1.83, 5.22], [7.0, 10.12, 7.67], [2.05, 4.13, 4.14], [7.36, 6.41, 10.09], [1.4, 1.93, 3.09], [8.88, 1.96, 2.53], [0.82, 11.15, 6.94], [10.33, 3.46, 4.14], [1.52, 2.76, 10.61], [7.44, 3.5, 0.78], [6.14, 5.44, 4.93], [6.69, 5.99, 7.48], [6.36, 1.46, 2.33], [2.28, 0.89, 0.94], [7.49, 9.84, 5.1], [10.04, 6.79, 8.6], [5.11, 10.44, 4.03], [0.81, 0.18, 10.25], [5.66, 8.07, 8.65], [5.72, 8.23, 0.47], [4.9, 5.64, 9.38], [5.93, 0.98, 6.15], [4.59, 10.89, 1.57], [10.49, 0.77, 4.25], [10.98, 7.85, 2.03], [6.63, 3.48, 6.73], [8.7, 8.32, 6.96], [10.27, 6.38, 5.87], [6.1, 5.76, 2.18], [9.46, 9.77, 3.08], [1.22, 6.65, 9.45], [7.99, 1.6, 7.77], [7.09, 10.59, 0.97], [0.31, 9.75, 4.69], [2.64, 4.38, 8.81], [0.24, 10.92, 2.26], [5.22, 10.57, 9.44], [3.9, 2.09, 4.06], [9.27, 10.92, 6.61], [2.58, 10.85, 3.22], [4.42, 4.77, 6.88]], "Si": [[3.73, 5.39, 8.21], [8.12, 9.79, 6.58], [1.35, 3.47, 9.16], [6.93, 5.29, 3.51], [7.49, 2.72, 2.14], [5.92, 0.39, 1.16], [4.93, 0.86, 9.71], [3.98, 10.14, 2.86], [6.23, 6.52, 8.94], [5.98, 4.91, 6.45], [11.12, 5.95, 9.58], [7.07, 9.05, 0.4], [2.45, 2.62, 4.35], [0.89, 9.71, 6.22], [0.84, 9.85, 10.42], [9.06, 1.25, 6.63], [0.78, 1.47, 6.84], [10.05, 7.43, 7.01], [6.34, 9.52, 8.97], [1.63, 0.53, 2.34], [6.12, 9.18, 4.53], [6.45, 1.95, 7.27], [0.07, 6.45, 1.28], [1.98, 1.2, 10.69], [9.54, 2.09, 4.03], [10.67, 10.6, 3.67]]}}, "density": {"method": "The volume that VASP's r²SCAN+rVV10 gave after the learned potential's quench.", "known_error": "It was 4% from the measured density (root mean square) in 45 oxide glasses and dense films.", "g_per_cm3": 2.35}, "thermal_conductivity": {"method": "Calculated by the harmonic theory of Allen and Feldman, in r²SCAN+rVV10 without spin, by our plane-wave PAW DFT code. That relaxed the cell's atoms again at its volume, to 0.003 eV/Å, and found its force constants by perturbation theory, at 500 eV and Γ. They were interpolated to 4×4×4 wavevectors, with the long-ranged forces of the Born charges. A mode's diffusivity sums its couplings to the others by the heat flux, and we gave that sum's delta function a Gaussian's standard deviation of 1.4 meV, which is four spacings of the lower half of the modes. The modes have Bose–Einstein statistics, and the structure is frozen at every temperature. Anharmonicity, the long free paths of sound waves, any electrons' heat and a film's interfaces are left out.", "known_error": "It usually reads low, and it failed its check on films. For about 55 bulk oxide glasses at room temperature, it gave a median 0.8 of the measured value, and 0.65 to 1.1 for eight in ten. About a quarter of those were measured as diffusivities, which we multiplied by our own heat capacities. For 19 oxide and nitride films the median was 0.8 too, but that range was 0.5 to 1.6, and it predicted the changes between one laboratory's films no better than assuming none. In–Zn and In–Ga–Zn oxides read 0.45 to 0.75, and no oxide of Hf or Zr could be checked. Other temperatures are nearly unchecked, and the cold values can be much lower still, as Si₃N₄'s was at 100 K.", "at_300_k_w_per_m_k": 0.86, "along_x_y_and_z_at_300_k_w_per_m_k": [0.781, 0.954, 0.844], "by_temperature_w_per_m_k": {"100 K": 0.415, "150 K": 0.589, "200 K": 0.71, "250 K": 0.796, "300 K": 0.86, "400 K": 0.945, "500 K": 0.998, "600 K": 1.03}}, "dielectric_response": {"method": "Perturbation theory in r²SCAN+rVV10 by our DFT code, on a shifted 2×2×2 mesh, with the ions' part from the harmonic modes at Γ. One soft mode can dominate that part in a cell.", "known_error": "These weren't themselves checked against measurements. In 356 oxide cells both constants were a median 2% above those of a method in VASP, whose static constant erred by about 25% against measured oxides. That one was 1.6 to 1.8 times too high for five of nine films with much La or Zr, and only 0.4 to 0.6 of the four highest measured constants, those of Nb₂O₅, SrTa₂O₆, LaLuO₃ and a bismuth borate.", "electronic_dielectric_constant": 2.27, "static_dielectric_constant": 4.95, "mean_born_charges_e": {"Mg": 1.96, "O": -1.63, "Si": 3.11}}, "run_times": ["r²SCAN+rVV10 relaxation, perturbation theory with a field and Allen–Feldman sums in our DFT code (102 atoms): 373 s on 16 vCPUs (AMD EPYC)."]}